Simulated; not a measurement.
{"material": "amorphous Si₈₃Al₁₇ oxynitride with 5% N", "nominal_atomic_percent": {"Al": 5.93, "N": 3.26, "O": 61.88, "Si": 28.94}, "how_its_cells_were_made": "The learned potential PET-MAD-S 1.6 cooled 6 melts of about 100 atoms (starting temperature 4000 to 4500 K) at 88 to 99 K/ps, with its pressure corrected to DFT's, to 45% of their starting temperature, and then to 300 K in a few ps. VASP, in r²SCAN+rVV10 without spin, then relaxed each glass's atoms and volume at 0 K. Springs kept the hot anions from pairing. So fast a quench leaves more disorder than a real glass has, and the composition may really crystallise or unmix.", "cell": "Number 1 of 6. One cell's values scatter about the glass's.", "atoms_in_the_cell": {"Al": 6, "N": 4, "O": 63, "Si": 30}, "structure": {"method": "A learned potential's quench, last relaxed in r²SCAN+rVV10 by our DFT code.", "cubic_cell_side_angstrom": 11.101, "positions_angstrom": {"Al": [[7.32, 6.74, 1.92], [0.86, 6.98, 2.85], [2.91, 8.95, 1.92], [9.0, 4.22, 3.93], [7.29, 3.73, 10.12], [5.1, 0.22, 4.39]], "N": [[1.55, 7.8, 1.38], [10.37, 6.94, 10.57], [6.72, 0.78, 3.35], [3.76, 8.53, 3.66]], "O": [[4.33, 8.53, 9.17], [6.85, 4.0, 0.65], [6.62, 8.54, 8.01], [2.83, 10.63, 9.57], [9.44, 4.43, 9.71], [6.91, 2.1, 9.72], [2.18, 6.8, 7.3], [10.32, 4.72, 4.94], [4.11, 0.31, 2.96], [8.1, 2.94, 4.75], [5.94, 7.06, 4.77], [10.53, 2.34, 8.49], [2.69, 1.87, 1.46], [10.75, 8.07, 3.48], [8.42, 7.48, 5.68], [1.94, 1.5, 3.98], [5.3, 1.27, 7.79], [8.03, 5.79, 3.68], [0.83, 8.98, 10.03], [5.17, 3.83, 7.02], [7.11, 5.29, 6.23], [4.28, 3.95, 1.43], [0.72, 5.25, 2.81], [10.68, 1.24, 2.07], [9.42, 3.56, 2.39], [3.63, 2.75, 10.32], [1.71, 3.87, 5.02], [5.83, 5.89, 2.17], [2.01, 2.04, 8.48], [0.97, 3.57, 10.29], [7.51, 10.96, 8.58], [8.66, 9.78, 3.4], [10.45, 9.83, 1.45], [3.32, 2.23, 6.17], [6.86, 4.74, 8.83], [9.08, 9.16, 7.62], [8.91, 7.89, 1.61], [1.91, 8.87, 5.66], [4.4, 8.48, 6.47], [1.34, 6.48, 4.78], [7.68, 6.53, 0.17], [5.16, 6.38, 7.74], [9.86, 2.42, 11.06], [0.29, 5.46, 8.42], [8.33, 8.87, 10.13], [3.89, 9.42, 0.57], [8.07, 1.55, 1.3], [6.58, 8.28, 2.59], [6.06, 9.72, 4.3], [9.06, 6.6, 8.14], [0.71, 0.31, 10.93], [6.76, 10.42, 1.42], [3.83, 10.74, 5.45], [6.12, 3.4, 3.14], [5.34, 1.61, 0.93], [5.65, 1.81, 5.29], [1.94, 6.67, 10.02], [0.73, 1.67, 6.26], [2.76, 4.58, 8.64], [5.36, 10.9, 9.96], [1.73, 10.67, 2.19], [10.89, 7.65, 6.58], [0.54, 11.02, 8.33]], "Si": [[3.46, 9.2, 5.33], [1.29, 7.46, 6.11], [4.14, 9.84, 10.14], [6.26, 0.81, 9.04], [6.79, 2.32, 4.13], [2.67, 0.87, 2.72], [7.85, 9.4, 8.64], [5.42, 8.2, 3.78], [9.35, 7.71, 6.97], [5.81, 4.34, 1.82], [9.5, 2.25, 1.51], [9.76, 8.92, 2.59], [5.1, 8.0, 7.85], [6.09, 5.08, 7.5], [0.69, 4.94, 4.39], [4.83, 2.32, 6.67], [0.93, 7.6, 10.9], [6.63, 0.93, 1.61], [2.36, 3.25, 9.47], [0.32, 11.1, 1.35], [4.0, 2.52, 0.76], [1.24, 10.48, 9.69], [10.05, 5.91, 9.21], [7.11, 10.04, 2.99], [10.55, 3.19, 9.87], [1.93, 2.31, 5.37], [7.39, 6.39, 5.09], [0.64, 1.46, 7.85], [8.84, 7.62, 11.04], [1.84, 5.91, 8.6]]}}, "density": {"method": "The volume that VASP's r²SCAN+rVV10 gave after the learned potential's quench.", "known_error": "It was 4% from the measured density (root mean square) in 45 oxide glasses and dense films.", "g_per_cm3": 2.51}, "thermal_conductivity": {"method": "Calculated by the harmonic theory of Allen and Feldman, in r²SCAN+rVV10 without spin, by our plane-wave PAW DFT code. That relaxed the cell's atoms again at its volume, to 0.003 eV/Å, and found its force constants by perturbation theory, at 500 eV and Γ. They were interpolated to 4×4×4 wavevectors, with the long-ranged forces of the Born charges. A mode's diffusivity sums its couplings to the others by the heat flux, and we gave that sum's delta function a Gaussian's standard deviation of 1.5 meV, which is four spacings of the lower half of the modes. The modes have Bose–Einstein statistics, and the structure is frozen at every temperature. Anharmonicity, the long free paths of sound waves, any electrons' heat and a film's interfaces are left out.", "known_error": "It usually reads low, and it failed its check on films. For about 55 bulk oxide glasses at room temperature, it gave a median 0.8 of the measured value, and 0.65 to 1.1 for eight in ten. About a quarter of those were measured as diffusivities, which we multiplied by our own heat capacities. For 19 oxide and nitride films the median was 0.8 too, but that range was 0.5 to 1.6, and it predicted the changes between one laboratory's films no better than assuming none. In–Zn and In–Ga–Zn oxides read 0.45 to 0.75, and no oxide of Hf or Zr could be checked. Other temperatures are nearly unchecked, and the cold values can be much lower still, as Si₃N₄'s was at 100 K.", "at_300_k_w_per_m_k": 0.998, "along_x_y_and_z_at_300_k_w_per_m_k": [0.933, 1.06, 1.0], "by_temperature_w_per_m_k": {"100 K": 0.459, "150 K": 0.664, "200 K": 0.811, "250 K": 0.918, "300 K": 0.998, "400 K": 1.11, "500 K": 1.17, "600 K": 1.22}}, "dielectric_response": {"method": "Perturbation theory in r²SCAN+rVV10 by our DFT code, on a shifted 2×2×2 mesh, with the ions' part from the harmonic modes at Γ. One soft mode can dominate that part in a cell.", "known_error": "These weren't themselves checked against measurements. In 356 oxide cells both constants were a median 2% above those of a method in VASP, whose static constant erred by about 25% against measured oxides. That one was 1.6 to 1.8 times too high for five of nine films with much La or Zr, and only 0.4 to 0.6 of the four highest measured constants, those of Nb₂O₅, SrTa₂O₆, LaLuO₃ and a bismuth borate.", "electronic_dielectric_constant": 2.41, "static_dielectric_constant": 5.13, "mean_born_charges_e": {"Al": 2.7, "N": -2.0, "O": -1.67, "Si": 3.23}}, "run_times": ["r²SCAN+rVV10 relaxation, perturbation theory with a field and Allen–Feldman sums in our DFT code (103 atoms): 415 s on 16 vCPUs (AMD EPYC)."]}